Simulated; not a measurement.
{"formula": "CuOsF7", "space_group": "Imma", "property": "relaxed structure and formation energy", "method": {"name": "r²SCAN", "program": "dft", "known_error": "On oxides and halides in our tests, it missed measured formation enthalpies by 0.07 eV per atom and volumes by 1% on average. Its competing phases and elements may have used any of our builds. Put on one zero, their energies agreed within 0.13 meV per atom in nine of ten, but about one magnetic run in fifty ended in another state."}, "notes": ["A learned potential took the relaxation's first steps, and DFT finished it. No distortion of lower symmetry was looked for, except any that an order of spins or orbitals brings, so the crystal may be unstable against one.", "The values with spin–orbit coupling rest on a further run, with no atom moved and the spins started along c. All the others leave it out.", "The hull is built from a list of measured and predicted phases of these elements, in the same method. Most of those were relaxed by a learned potential and then loosely by DFT, which in a few left the potential's cell as it was.", "In our tests the cohesive energies of 22 transition metals missed by 0.4 eV per atom on average, and a compound carries its elements' errors in proportion.", "A label such as F1 counts that element's sites, in the structure's order.", "The formation energy is relative to fcc Cu, hcp Os and F₂ molecules.", "Our list of phases has no other structure of this formula, so none was compared.", "The magnetic orders were compared without spin–orbit coupling, which is strong on Os, and can change which is lowest.", "r²SCAN can choose the wrong magnetic order, or give one to a crystal that really has none."], "caution": "Some of these results are doubtful; see the notes after them.", "structure": {"cell": {"a": 7.026, "b": 11.151, "c": 6.937}, "sites": [["Cu", "4c", 0.25, 0.25, 0.25], ["Os", "4a", 0, 0, 0], ["F", "4e", 0, 0.25, 0.3298], ["F", "8h", 0, 0.0295, 0.7354], ["F", "16j", 0.1897, 0.1197, 0.037]], "relaxed_in": "r²SCAN", "before_relaxation": {"source": "a guess, made by putting other elements into another crystal's structure, and relaxing or resizing it with learned potentials", "space_group": "Imma", "cell": {"a": 7.075, "b": 11.091, "c": 6.592}, "sites": [["Cu", "4c", 0.25, 0.25, 0.25], ["Os", "4a", 0, 0, 0], ["F", "4e", 0, 0.25, 0.3304], ["F", "8h", 0, 0.0223, 0.7239], ["F", "16j", 0.1921, 0.1195, 0.0275]]}}, "values": {"formation_energy_eV_per_atom": -1.931, "energy_above_hull_meV_per_atom": 6, "cohesive_energy_eV_per_atom": 3.95, "band_gap_eV": 1.15, "gap_is_direct": false, "least_direct_gap_eV": 1.27, "density_g_per_cm3": 4.73, "volume_Å3_per_atom": 15.1, "magnetic_order": "antiferromagnetic", "kind_of_order_is_decided_in_this_method": true, "net_moment_μB_per_formula_unit": 0.0, "formation_energy_with_spin_orbit_eV_per_atom": -1.934, "band_gap_with_spin_orbit_eV": 1.07, "dimensions_of_bonding": 3, "is_polar": false, "nearest_neighbours_Å": {"Cu–F": 1.84, "Os–F": 1.86}, "neighbours": {"Cu": "6 F (2 at 1.84 and 4 at 2.11 Å, the nearest two 180° apart) [CuF₆ octahedron, uneven bonds, angles 87 to 93°]", "Os": "6 F (2 at 1.86 and 4 at 1.90 Å) [OsF₆ octahedron]", "F1": "2 Cu at 1.84 Å (145° apart)", "F2": "1 Os at 1.86 Å", "F3": "1 Os at 1.90 Å and 1 Cu at 2.11 Å (Os–F–Cu 136°)"}, "shortest_distances_of_other_pairs_Å": {"Cu–Cu": 3.51, "Cu–Os": 3.72}, "lowest_mixture_of_other_formulas": [{"formula": "CuOs2F12", "space_group": "P-1", "share_of_atoms": 0.833, "formation_energy_eV_per_atom": -1.958, "structure_is_by_analogy": true}, {"formula": "CuF2", "space_group": "P2_1/c", "share_of_atoms": 0.167, "formation_energy_eV_per_atom": -1.833, "structure_is_from": "the Materials Project"}], "energy_above_that_mixture_meV_per_atom": 6}, "notes_on_the_results": {"notes": ["Through its 6 F, Cu shares corners with 2 Cu (Cu–F–Cu 145°) and 4 Os. Through its 6 F, Os shares corners with 4 Cu.", "In rougher runs, whose k-points may differ, another magnetic order lies only 1.9 meV per Cu or Os atom above the one that is given, and has a gap in r²SCAN that is about 0.3 eV narrower.", "In its magnetic order, a distortion strains the crystal by up to 1.0% and shifts atoms by up to 0.03 Å, which is averaged out in the structure that is given. Before that averaging, Cu has 6 F (2 at 1.84, 2 at 2.08 and 2 at 2.15 Å).", "The band gap is indirect, from the zone-boundary point k = (0.5, 0.5, 0) to the zone-boundary point k = (0.5, 0, 0.5). The least direct gap lies at a point near k = (0.48, 0.24, 0.21). Here k is in the reciprocal axes of the conventional cell.", "Without a U, the gap in r²SCAN of a compound with moments on an open d shell can be several times too narrow."]}, "run_times": {"relaxation_and_ground_state": ["The learned potential PET-MAD, first guess at the structure, which DFT may not use (18 atoms): 16 s on 4 vCPUs (AMD EPYC).", "r²SCAN single point, 4 runs (18 atoms): from 12 s (72 k-points, light settings) to 22 s (72 k-points, spin-polarised, light settings) on 4 vCPUs (Intel Xeon), summing to 68 s.", "r²SCAN single point, 14 runs (spin-polarised): from 7 s (18 atoms, 72 k-points, light settings) to 62 s (18 atoms, 144 k-points) on 16 vCPUs, summing to 5.9 min.", "r²SCAN relaxation, 4 runs (18 atoms, spin-polarised): from 11 s (72 k-points, 2 steps) to 24 s (72 k-points, 7 steps) on 16 vCPUs, summing to 70 s.", "r²SCAN single point with band energies, 4 runs (18 atoms, spin-polarised): from 10 s (3×3×3 k-mesh, bands at 17 k-points) to 55 s (144 k-points, bands at 159 k-points) on 16 vCPUs, summing to 2.1 min.", "r²SCAN+SOC single point with band energies (18 atoms, 3×3×3 k-mesh, bands at 17 k-points): 34 s on 16 vCPUs (Intel Xeon).", "Together these used 2.7 vCPU-hours."]}}